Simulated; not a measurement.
{"formula": "BaIn2As2O7", "space_group": "R32", "property": "electric field gradients and quadrupole couplings", "method": {"name": "r²SCAN", "program": "dft", "known_error": "In our tests on 74 crystals, 83 quadrupole couplings of various elements lay typically 10% from the measured ones, and within 25% four times in five, though small ones can be far off."}, "notes": ["The gradients are for atoms at rest. Vzz is the tensor's principal value of largest size. A coupling is the size of eQVzz/h, for the isotope's tabulated quadrupole moment Q (Stone, IAEA, INDC(NDS)-0833, 2021). A site's number counts its element's sites in the structure's order.", "Spin–orbit coupling is left out, which can move the gradients at and beside In. In our tests it moved some heavy elements' by next to nothing, and Bi's in Bi₂Se₃ by over half.", "The remaining notes are on the crystal's structure and ground state.", "The gap in r²SCAN is typically 20 to 30% too narrow, by our tests."], "caution": "Some of these results are doubtful; see the notes after them.", "structure": {"cell": {"a": 5.569, "c": 26.975}, "sites": [["Ba", "3a", 0, 0, 0], ["In", "6c", 0, 0, 0.4275], ["As", "6c", 0, 0, 0.2388], ["O", "3b", 0, 0, 0.5], ["O", "18f", 0.0423, 0.2964, 0.2716]], "relaxed_in": "r²SCAN", "starting_structure": "a calculated one from the Open Quantum Materials Database"}, "values": {"sites": {"Ba": {"Vzz_1e21_V_per_m2": -4.17, "asymmetry": 0.0, "isotope": "137Ba", "quadrupole_coupling_size_MHz": 23.8, "highest_NQR_line_MHz": 11.9}, "In": {"Vzz_1e21_V_per_m2": -9.11, "asymmetry": 0.0, "isotope": "115In", "quadrupole_coupling_size_MHz": 170, "highest_NQR_line_MHz": 28.4}, "As": {"Vzz_1e21_V_per_m2": -24.5, "asymmetry": 0.0, "Vzz_axis": "along c", "isotope": "75As", "quadrupole_coupling_size_MHz": 184, "highest_NQR_line_MHz": 92.0}, "O1": {"Vzz_1e21_V_per_m2": 13.0, "asymmetry": 0.0, "isotope": "17O", "quadrupole_coupling_size_MHz": 8.07, "highest_NQR_line_MHz": 2.42}, "O2": {"Vzz_1e21_V_per_m2": 8.29, "asymmetry": 0.86, "isotope": "17O", "quadrupole_coupling_size_MHz": 5.13, "highest_NQR_line_MHz": 1.39}}}, "ground_state": {"method": "r²SCAN", "program": "dft", "energy_above_hull_meV_per_atom": 138, "magnetic_order": "none"}, "notes_on_the_results": {"notes": ["By Löwdin's projections, As's p orbital along the axis of Vzz holds 1.00 electrons, and the two across it 0.59 each on average. These counts move charge from anions to cations, so they compare only between sites with like neighbours, and to about 0.03 electron. In our tests such counts followed large changes of a gradient, but not always those of about 10%.", "Where the asymmetry is near 1, Vzz's sign and axis say little."]}, "run_times": {"this_property": ["r²SCAN single point with electric field gradients (12 atoms, 196 k-points): 9 s on 4 vCPUs (AMD EPYC).", "r²SCAN single point (12 atoms, 196 k-points): 15 s on 4 vCPUs (AMD EPYC).", "Together these used 96 vCPU-seconds."]}}